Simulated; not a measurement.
{"formula": "ScZrNiRu", "space_group": "Pmmm", "property": "Mössbauer parameters", "of": {"nucleus": "99Ru"}, "method": {"name": "r²SCAN", "program": "dft", "known_error": "In our tests its isomer shifts missed 11 measured ones by 0.06 mm/s on average, of a range of 1.9."}, "notes": ["The parameters are for atoms at rest. Velocities are for the γ ray of 89.4 keV. The coupling is eQVzz, for the excited level's tabulated quadrupole moment Q of +231 mb (Stone, IAEA, INDC(NDS)-0833, 2021).", "The isomer shift is against Ru metal, from the density at the nucleus by a straight line that is fitted to the measured shifts of 11 sites. Four of those are complex ions, which we calculated in salts of our own choice. We haven't compared this nucleus's calculated couplings with measured ones.", "Where the asymmetry is near 1, the signs and Vzz's axis say little."], "values": {"sites": {"Ru": {"isomer_shift_mm_per_s": 0.08, "quadrupole_coupling_mm_per_s": -0.4, "Vzz_1e21_V_per_m2": -5.16, "asymmetry": 0.88, "Vzz_axis": "along a"}}}, "structure": {"cell": {"a": 3.225, "b": 4.496, "c": 4.537}, "sites": [["Sc", "1a", 0, 0, 0], ["Zr", "1g", 0, 0.5, 0.5], ["Ni", "1f", 0.5, 0.5, 0], ["Ru", "1d", 0.5, 0, 0.5]], "relaxed_in": "r²SCAN", "starting_structure": "a calculated one from the Alexandria database"}, "ground_state": {"method": "r²SCAN", "program": "dft", "energy_above_hull_meV_per_atom": 53, "magnetic_order": "none"}, "notes_on_the_results": {"notes": ["By Löwdin's projections, Ru's d orbitals hold 7.54 electrons, and dxy + dx²−y² − (dxz + dyz)/2 − dz² is +0.01, with z along the axis of Vzz. These counts move charge from anions to cations, so they compare only between sites with like neighbours, and to about 0.03 electron. A positive imbalance makes Vzz more positive, but uneven p orbitals, which aren't counted, often outweigh it."]}, "run_times": {"this_property": ["r²SCAN single point with electric field gradients, 2 runs (4 atoms): 14 s (5,746 k-points) and 28 s (15,300 k-points) on 16 vCPUs (AMD EPYC).", "r²SCAN single point (4 atoms, 3,146 k-points): 32 s on 4 vCPUs (AMD EPYC).", "Together these used 13 vCPU-minutes."]}}